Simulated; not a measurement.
{"formula": "CaMg8Cu4", "space_group": "I4/mmm", "property": "Bader charges", "method": {"name": "r²SCAN, with Bader's analysis of the density", "program": "our DFT code", "known_error": "In our tests on over 100 crystals, our DFT code's and VASP's mean charges of an element differed by 0.01 e in the median, and by about 0.3 e at most, in perchlorates, where our DFT code's match a calculation with all the electrons."}, "notes": ["A Bader charge is not an oxidation state: in a salt it's usually smaller, and in an alloy it also counts how the atoms share the space.", "Our own script averages the atoms' charges, and gives any maximum of the density on a bond between two like atoms of a non-metal or metalloid to those atoms.", "Electrons between the atoms, as in an electride, count as an atom's unless the density has a maximum there."], "values": {"mean_charges_e": {"Ca": 1.3, "Mg": 1.2, "Cu": -2.71}, "mean_basin_volumes_Å3": {"Ca": 15.6, "Mg": 9.8, "Cu": 37.5}, "electrons_outside_the_atoms_per_formula_unit": 0.03}, "structure": {"cell": {"a": 9.516, "c": 5.387}, "sites": [["Ca", "2a", 0, 0, 0], ["Mg", "8i", 0.3416, 0, 0], ["Mg", "8j", 0.2808, 0.5, 0], ["Cu", "8f", 0.25, 0.25, 0.25]], "relaxed_in": "r²SCAN", "starting_structure": "a calculated one from the Alexandria database"}, "ground_state": {"method": "r²SCAN", "program": "our DFT code", "energy_above_hull_meV_per_atom": 44, "magnetic_order": "none"}, "notes_on_the_results": {"notes": ["The density has maxima away from the nuclei, whose 0.03 electrons per formula unit belong to no atom."]}, "run_times": {"this_property": ["Our DFT code, r²SCAN single point with Bader charges (13 atoms, 360 k-points): 30 s on 4 vCPUs (AMD EPYC)."]}}